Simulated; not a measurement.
{"formula": "AgCu2PS4", "space_group": "Pmn2_1", "property": "electric field gradients and quadrupole couplings", "method": {"name": "r²SCAN", "program": "dft", "known_error": "In our tests on 74 crystals, 83 quadrupole couplings of various elements lay typically 10% from the measured ones, and within 25% four times in five, though small ones can be far off."}, "notes": ["The gradients are for atoms at rest. Vzz is the tensor's principal value of largest size. A coupling is the size of eQVzz/h, for the isotope's tabulated quadrupole moment Q (Stone, IAEA, INDC(NDS)-0833, 2021). A site's number counts its element's sites in the structure's order.", "The remaining notes are on the crystal's structure and ground state.", "r²SCAN puts Cu's and Ag's filled d levels too high, so such a compound's gap is typically 0.6 to 1.1 eV too narrow, and can close."], "values": {"sites": {"Ag": {"Vzz_1e21_V_per_m2": 4.09, "asymmetry": 0.18}, "Cu": {"Vzz_1e21_V_per_m2": 2.32, "asymmetry": 0.8, "Vzz_axis": "at 29° to its shortest bond (to S)", "isotope": "63Cu", "quadrupole_coupling_size_MHz": 12.4, "highest_NQR_line_MHz": 6.81}, "P": {"Vzz_1e21_V_per_m2": -0.3, "asymmetry": 0.56}, "S1": {"Vzz_1e21_V_per_m2": 17.3, "asymmetry": 0.02, "isotope": "33S", "quadrupole_coupling_size_MHz": 29.1, "highest_NQR_line_MHz": 14.5}, "S2": {"Vzz_1e21_V_per_m2": 18.4, "asymmetry": 0.16, "isotope": "33S", "quadrupole_coupling_size_MHz": 30.9, "highest_NQR_line_MHz": 15.5}, "S3": {"Vzz_1e21_V_per_m2": 17.2, "asymmetry": 0.1, "isotope": "33S", "quadrupole_coupling_size_MHz": 28.9, "highest_NQR_line_MHz": 14.5}}}, "structure": {"cell": {"a": 7.633, "b": 6.267, "c": 6.176}, "sites": [["Ag", "2a", 0, 0.1486, 0], ["Cu", "4b", 0.2486, 0.3187, 0.5009], ["P", "2a", 0, 0.8129, 0.5085], ["S", "2a", 0, 0.1343, 0.5937], ["S", "2a", 0, 0.779, 0.174], ["S", "4b", 0.2204, 0.6622, 0.6333]], "relaxed_in": "r²SCAN", "starting_structure": "a calculated one from the Materials Project"}, "ground_state": {"method": "r²SCAN", "program": "dft", "energy_above_hull_meV_per_atom": 0, "magnetic_order": "none"}, "notes_on_the_results": {"notes": ["By Löwdin's projections, Cu's d orbitals hold 9.80 electrons, and dxy + dx²−y² − (dxz + dyz)/2 − dz² is +0.02, with z along the axis of Vzz. These counts move charge from anions to cations, so they compare only between sites with like neighbours, and to about 0.03 electron. A positive imbalance makes Vzz more positive, but uneven p orbitals, which aren't counted, often outweigh it."]}, "run_times": {"this_property": ["r²SCAN single point with electric field gradients (16 atoms, 150 k-points): 52 s on 4 vCPUs (Intel Xeon).", "r²SCAN single point (16 atoms, 150 k-points): 51 s on 4 vCPUs (AMD EPYC).", "Together these used 6.9 vCPU-minutes."]}}